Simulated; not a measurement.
{"formula": "Pt2TiS6", "space_group": "C2/m", "property": "lattice thermal conductivity", "of": {"temperature_K": 300}, "method": {"name": "harmonic phonons by finite displacements in r²SCAN+rVV10", "program": "Our DFT code for the forces and phonopy 4.13 for the interpolation, with our own scripts for the force constants and sums", "known_error": "In our tests of r²SCAN, 11 of 136 crystals with a measured structure had an imaginary mode, and in 7 crystals whose lowest mode was at 20i to 73i cm⁻¹, VASP's lay within 9 cm⁻¹ of it."}, "notes": ["Wavevectors q are in the reciprocal axes of the conventional cell.", "The values leave out spin–orbit coupling."], "caution": "The crystal's structure or ground state is in some doubt; see the notes after the results.", "values": {"conductivity_W_per_m_K": null}, "structure": {"cell": {"a": 11.653, "b": 3.495, "c": 9.791, "beta": 116.66}, "sites": [["Pt", "4i", 0.3363, 0, 0.6705], ["Ti", "2a", 0, 0, 0], ["S", "4i", 0.0065, 0, 0.2525], ["S", "4i", 0.3187, 0, 0.4195], ["S", "4i", 0.3371, 0, 0.9175]], "relaxed_in": "r²SCAN+rVV10", "starting_structure": "a calculated one from the Alexandria database"}, "ground_state": {"method": "r²SCAN+rVV10", "program": "our DFT code", "energy_above_hull_meV_per_atom": 49, "magnetic_order": "none"}, "notes_on_the_results": {"notes": ["No conductivity was calculated, since the Boltzmann equation needs every phonon to be real.", "There are imaginary modes at 6 of the 6 wavevectors that were calculated. The lowest calculated mode is 170i cm⁻¹ at q = (1/2, 1/2, 1/2). It has 86% of its kinetic energy on Ti and 13% on S. Ti moves furthest. So the crystal would distort at 0 K, unless zero-point motion prevents it. Heat can make such a structure stable, which harmonic phonons can't show.", "The remaining notes are on the crystal's structure and ground state.", "At its size, the gap in r²SCAN+rVV10 is typically 20 to 40% too narrow, by our tests, and can be under half the real one."]}, "run_times": {"this_property": ["Our DFT code, r²SCAN+rVV10 single point, 81 runs: from 8 s (9 atoms, 288 k-points) to 33 s (18 atoms, 144 k-points) on 16 vCPUs (AMD EPYC), summing to 30 min.", "Our DFT code, r²SCAN DFPT permittivity and Born charges with their ground state (9 atoms, 225 k-points, 900-point k-mesh for the density and further k-points of its own for the field's response): 2.5 min on 16 vCPUs (AMD EPYC).", "phonopy, phonon spectrum and thermal properties from given force constants (9 atoms): 4 s on 4 vCPUs (AMD EPYC).", "phonopy, phonon density of states from given force constants (9 atoms): 2 s on 4 vCPUs (AMD EPYC).", "Together these used 8.6 vCPU-hours."]}}